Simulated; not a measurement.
{"formula": "Hg2WO4", "space_group": "C2/c", "property": "spin–orbit splittings at the band edges", "method": {"name": "r²SCAN with spin–orbit coupling", "program": "dft", "known_error": "In our tests on 11 semiconductors with no atom heavier than tellurium, r²SCAN's split-off energies were typically 5% under the measured ones (in Carrier and Wei, arXiv:cond-mat/0403409), while its gaps are usually too narrow, and its spin splittings have had only one test against measurement (Sakano et al., arXiv:1205.3005)."}, "notes": ["The bands, and so the gap, were made self-consistent with spin–orbit coupling, with no atom moved.", "The crystal has an inversion, which with time reversal keeps every level twofold, so no band's spins are split.", "Coordinates of k are in the reciprocal axes of the conventional cell.", "The remaining notes are on the crystal's structure and ground state.", "The gap in r²SCAN is typically 20 to 30% too narrow, by our tests."], "structure": {"cell": {"a": 8.793, "b": 11.67, "c": 4.934, "beta": 114.98}, "sites": [["Hg", "8f", 0.1416, 0.1109, 0.4785], ["W", "4e", 0, 0.5981, 0.25], ["O", "8f", 0.1328, 0.4514, 0.1496], ["O", "8f", 0.1426, 0.3075, 0.7018]], "relaxed_in": "r²SCAN", "starting_structure": "a calculated one from the Materials Project"}, "values": {"r²SCAN_gap_without_the_coupling_eV": 2.18, "r²SCAN_gap_with_the_coupling_eV": 2.16, "valence_top_at": "near k = (0.4, 0, −0.3)", "conduction_bottom_at": "near k = (0.78, 0.01, −0.47)", "valence_spin_splitting_meV": 0, "valence_spin_splitting_coefficient_α_eV_Å": 0, "conduction_spin_splitting_meV": 0, "conduction_spin_splitting_coefficient_α_eV_Å": 0}, "ground_state": {"method": "r²SCAN", "program": "dft", "energy_above_hull_meV_per_atom": 0, "magnetic_order": "none"}, "notes_on_the_results": {"notes": ["Without the coupling, neither edge is a threefold level that lies clear of the other bands, so no split-off energy is given.", "The remaining notes are on the crystal's structure and ground state.", "An estimate puts this formula's other structure higher. It rests on a stored DFT result in the DFT code's r²SCAN+rVV10, shifted by a fit to the scale of the DFT code's r²SCAN. Only the shift depends on a structure that a learned potential relaxed."]}, "run_times": {"this_property": ["r²SCAN+SOC single point with band energies (14 atoms, 45 k-points, with a search for the band edges over many further k-points): 12 s on 16 vCPUs (AMD EPYC)."]}}